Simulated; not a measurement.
{"title": "A matched pair for the selective deposition of Ru: Ru(EtCp)₂, with SiMe₂Cl₂ as the inhibitor, on Ru(0001) and on SiO₂", "precursor": "Ru(EtCp)₂ [bis(ethylcyclopentadienyl)ruthenium]", "inhibitor": "SiMe₂Cl₂ [dichlorodimethylsilane]", "co-reactant": "H₂ [hydrogen]", "series": ["Selective deposition: Ru(EtCp)₂ [bis(ethylcyclopentadienyl)ruthenium], after each inhibitor, on two surfaces. The first is bare Ru(0001), and the second is amorphous SiO₂ with 4.1 OH per nm²"], "method": "Plane-wave PAW DFT, on periodic slabs. Learned potentials quenched any glass and proposed the poses and paths, and r²SCAN+rVV10 refined the lowest, so it gives the structures, bond lengths and charges. The other functionals' energies are single points on those structures, with hybrids only where the slab has a gap. A lower pose or path may exist, and only a few sorts of first reaction were searched. On a layer those were up to three sorts at what is left of the surface, and one attack on the inhibitor.", "known_errors": "Such calculations failed our test of whether they predict a measured selectivity. A kinetic rule, which we fixed beforehand, turned their energies into a call of growth on one surface, on the other, or with no selectivity. It was right for 22 of 50 published cases (44%), where always saying “no selectivity” is right for 25. Of the 25 selective cases it got 6 and had 3 backwards, and it called 9 of the other 25 selective. Where all the functionals agreed it was right for 19 of 38. On 24 further cases it got 11, as does that same guess. This tests the slabs, the energies and that rule together, and says nothing of any one energy's accuracy. The simpler comparisons of rates that are given here weren't tested themselves, and neither they nor the methods' agreement should be read as a forecast of whether or where a film grows. Each surface is one small, ideal patch, which is taken to stay as it is. A rate is that of the most reactive site that was found, however scarce, so a face with few such sites can seem as reactive as one with many. Steps, grain boundaries, dirt, later reactions, the precursor's decomposition in the gas and the growth of nuclei are left out, so a ratio of first steps' rates isn't a film's selectivity. This method's transition states missed our check against measurements: r²SCAN+rVV10 put 18 of 19, mostly of small molecules on silicon and metals, lower against the gas than experiments do, and was off by 0.38 eV on average (76% of their mean size, or 3.7 decades in a rate at 250 °C), and rev-vdW-DF2 by 0.30 eV (59%). A second check judged r²SCAN+rVV10's mean errors by pass marks that we fixed beforehand. Its measurements are mostly of small molecules, and its desorptions mostly of weakly bound ones, near 200 K. The 55 free-energy barriers to desorption from metals were 22% off, mostly too high, which passes, but is no better than guessing one value for all (rev-vdW-DF2 was 30% off, mostly too low, and misses). Without Au and Ag r²SCAN+rVV10's error is 32%, which would miss. The 31 on bare oxides and graphite were 18% off, which passes (rev-vdW-DF2 was 29% off, and misses). The 20 prefactors of desorption were 1.5 decades off, mostly too high, which only just passes, but is no better than guessing one value for all. The 16 free-energy barriers to a first reaction on metals were 26% off, mostly too low, which misses (rev-vdW-DF2 was 26% off, mostly too low, and misses). The 14 free-energy barriers to a layer's decomposition on metals were 51% off, mostly too high, which misses, and is no better than guessing one value for all (rev-vdW-DF2 was 50% off, and misses). The worst was four times too high, in a perfect layer that left its fragments no free site, and 3 more layers gave no value. The 10 chances that a precursor reacts at a collision were 4.2 decades off, too high in 8, which misses, and is no better than guessing one value for all (rev-vdW-DF2 was 4.0 decades off, too high in 8, and misses). About half of those references are our estimates from the dose that saturates a face, whereas the calculation is for its best site. The 12 chances that H₂ or CH₄ reacts at a collision with a metal were 1.6 decades off, too high in 12, which passes (rev-vdW-DF2 was 1.0 decades off, too high in 10, and passes). The 43 full layers' densities were 27% off, which misses. On metals the outcome was right for 42 of 43 molecules that react on heating, and 18 of 27 that leave whole, which misses. Another 5 of its slowest cases hadn't ended. No rate was checked for a precursor of Mo, Ru or Hf, on a native oxide, or for any precursor on a layer. The SiO₂ slab isn't in its lowest form. The values here count from the slab as it was prepared, unless they say otherwise.", "definitions": "Energies are electronic ones, in eV, with no zero-point term. A binding energy, a top and a reaction energy count from the surface and the molecule apart, and are negative where they lie lower. A reaction's top is its highest saddle, or what stands in for one, and its products may lie higher still. Its barrier is that top above the whole molecule's bound state, as it's given. No barrier was searched between that state and the gas or a path's start, so the desorption barrier is taken as the binding's size. A reaction's values are those of the site where its path was followed, and its product may lie lower at another. A table of the fastest reaction's rates takes each method's own fastest at each temperature. But on a layer each reaction's way in from the gas was followed too, and gives the top where it's the harder step. A layer's loss counts from the intact layer, with any co-reactant apart. It's that of one of the better-held molecules, so a weaker one may go sooner, and the last ones later. A method that has no value for it is given r²SCAN+rVV10's in the fates. Those and the uptakes are a freshly dosed layer's, before any co-reactant. A star marks what is bound to the surface, and ·H a molecule or ligand that has taken up a hydrogen.", "rates": {"about": "Rates are by transition-state theory, from each named method's energies on r²SCAN+rVV10's structures, with a value for each temperature. The spread is the range of the methods' logarithms. rev-vdW-DF2 and optB88-vdW are close kin, so their agreement shows little. Gases are ideal, with their translation, rigid rotation, symmetry number and spin. Calculated vibrations are r²SCAN+rVV10's harmonic ones, of the whole molecule and of the surface's light atoms that it engages. A small imaginary one counts as real, and any under 50 cm⁻¹ is raised to that. Estimated vibrations come from a rule of ours, which turns a gas's rigid motions into soft vibrations and is fitted to calculated ones, so their prefactors are only typical ones. On 919 calculated states, most of them outside that fit, it misses the free energy's thermal part by 12% on average (about 13-fold in a rate at 280 °C), and by far more with bulky ligands, so it's shifted to match a like calculated state where there is one. For a bulky precursor that is bonded or reacting on an insulator's layer, that shift instead comes from fits of ours to how tightly its structure is held, made on about 4,000 calculated states. With each face left out in turn, they miss those states' thermal part by 5% on average (about threefold in a rate at 250 °C). They're less sure in the most crowded states, and at a top that is no saddle. On a conductor's layer the same fits are used, and are less sure, since they were made on insulators. They're corrected there by half of their mean miss on the clean face, for that precursor or else for others. Every site is taken to cover 0.2 nm², to match the calculated one, to ignore its neighbours and to trap each molecule that strikes it while it's empty. Desorption follows from that by detailed balance. “At once” marks a constant over kT/h, about 10¹³ s⁻¹, where this theory fails and no spread is given. A reaction's rate is how fast an unreacted site is converted for good, if that were its only reaction. A product can fall back until its by-product leaves, or until a further step uses it up, which is assumed to take a second. Only the time that a site spends unreacted is counted, so a rate can exceed that step's. A layer's group that leaves as a molecule counts as lost only once it's in the gas. An H atom that splits off an arriving molecule on a metal is assumed not to return. The rate includes the wait for a molecule, so it can't exceed the collisions, and methods that all reach that limit may still differ on the barrier. Tunnelling, other conformers and a weakly bound molecule's free gliding are left out, so the spread isn't the whole error. These are single steps on an ideal face, and not rates of growth.", "celsius": [150, 250, 350], "pressures_Pa": {"precursor": 10, "inhibitor": 100, "co-reactant": 100}}, "surfaces": {"Ru(0001)": {"is": "bare Ru(0001)", "work_function_eV": {"r²SCAN+rVV10": 5.15}}, "SiO₂": {"is": "amorphous SiO₂ with 4.1 OH per nm²", "note": "This is one patch of 1.5 nm² of one glass, whose sites differ from each other and from other patches'. It has strained small rings, and hollows about 5 Å deep.", "slab's_band_edges_from_the_vacuum_eV": {"r²SCAN+rVV10": {"highest_filled": -8.15, "lowest_empty": -1.93}, "HSE06-D3(BJ)": {"highest_filled": -9.09, "lowest_empty": -1.75}}}}, "precursor_on_the_clean_surfaces": {"Ru(0001)": {"cell": "1.01 nm², 64 atoms before the gas, 3×3 k-points and 510 eV", "doubts": ["Some of these results are doubtful; see the notes after them."], "whole_molecule": {"held_by": "3 bonds between its Ru and the face's Ru and 5 bonds between its C and the face's Ru", "shortest_distances_Å": {"its Ru to the face's Ru": 2.56, "its C to the face's Ru": 2.14}, "its_most_stretched_bond": "Ru–C, by 114%", "bader_charge_of_the_bound_molecule_e": -0.38, "binding_energy_eV": {"r²SCAN+rVV10": -3.15, "rev-vdW-DF2": -2.7, "optB88-vdW": -2.62, "spread": "0.53 eV (17%)"}, "vibrations": "calculated", "desorption": {"log10_prefactor_per_second_at_250_C": 18.1, "log10_rate_constant_per_second": {"r²SCAN+rVV10": [-20.3, -13.0, -8.0], "rev-vdW-DF2": [-15.0, -8.6, -4.3], "optB88-vdW": [-14.0, -7.9, -3.7], "spread": [6.3, 5.1, 4.3]}}}, "fastest_reaction_by_r²SCAN+rVV10_at_250_C": {"equation": "Ru(EtCp)₂ → C₁₄H₁₇Ru* + H*, by C–H scission", "doubts": ["Its top is the highest structure on the lowest way through all that DFT's search calculated, and may be no true saddle.", "Some of these results are doubtful; see the notes after them."], "sort": "scission of one of its C–H bonds", "lengths_at_its_top_Å": {"C–H, parting": 1.44}, "bader_charge_of_the_gas's_atoms_at_its_end_e": -0.59, "barrier_eV": {"r²SCAN+rVV10": 0.21, "rev-vdW-DF2": 0.18, "optB88-vdW": 0.22, "spread": "0.04 eV (19%)"}, "vibrations": "calculated", "log10_prefactor_per_second_at_250_C": 13.0, "notes_on_the_results": {"doubts": ["An approximate top stands in for its transition state, so its rate is rough.", "On its path the molecule comes near its periodic image, so the values include that contact."]}}, "log10_rate_of_the_fastest_reaction_per_site_per_second": {"r²SCAN+rVV10": [4.2, 4.1, 4.1], "rev-vdW-DF2": [4.2, 4.1, 4.1], "optB88-vdW": [4.2, 4.1, 4.1], "spread": [0.0, 0.0, 0.0]}, "other_reactions": [{"equation": "Ru(EtCp)₂ → Ru(EtCp)* + EtCp*", "no_result": "DFT followed it, but its top, its product or its rate was unsound, so its values are left out. As calculated it wasn't clearly faster than those that are given, though it might be."}], "notes_on_the_results": {"doubts": ["The bound molecule comes within 2.3 Å of its periodic image, so its energy includes that contact.", "The bound molecule has a bond far longer than in the gas (Ru–C, by 114%), so it's only loosely called whole. Its binding, and the barriers that count from it, are those of a molecule that has already opened or partly come apart."]}}, "SiO₂": "It isn't given here."}, "inhibitor_on_the_clean_surfaces": {"Ru(0001)": {"cell": "1.01 nm², 64 atoms before the gas, 3×3 k-points and 510 eV", "whole_molecule": {"held_by": "2 bonds between its Cl and the face's Ru", "shortest_distances_Å": {"its Cl to the face's Ru": 2.61}, "bader_charge_of_the_bound_molecule_e": 0.01, "binding_energy_eV": {"r²SCAN+rVV10": -0.9, "rev-vdW-DF2": -0.67, "optB88-vdW": -0.73, "spread": "0.23 eV (26%)"}, "vibrations": "calculated", "desorption": {"log10_prefactor_per_second_at_250_C": 16.3, "log10_rate_constant_per_second": {"r²SCAN+rVV10": [6.7, 8.5, 9.7], "rev-vdW-DF2": [9.4, 10.7, 11.6], "optB88-vdW": [8.7, 10.2, 11.2], "spread": [2.7, 2.2, 1.9]}}}, "fastest_reaction_by_r²SCAN+rVV10_at_250_C": {"equation": "SiMe₂Cl₂ → C₂H₅Cl₂Si* + H*, by C–H scission", "doubts": ["Some of these results are doubtful; see the notes after them."], "sort": "scission of one of its C–H bonds", "lengths_at_its_top_Å": {"C–H, parting": 1.4}, "bader_charge_of_the_gas's_atoms_at_its_end_e": -0.63, "barrier_eV": {"r²SCAN+rVV10": 0.44, "rev-vdW-DF2": 0.51, "optB88-vdW": 0.64, "spread": "0.20 eV (45%)"}, "top_eV": {"r²SCAN+rVV10": -0.46, "rev-vdW-DF2": -0.17, "optB88-vdW": -0.09, "spread": "0.37 eV (80%)"}, "vibrations": "calculated", "log10_prefactor_per_second_at_250_C": 12.0, "notes_on_the_results": {"doubts": ["By r²SCAN+rVV10 at 250 °C its H could return within a second, so its rate holds only if that H is carried off.", "Its reaction energy is that of a lower form of the product, to which no way was calculated."]}}, "log10_rate_of_the_fastest_reaction_per_site_per_second": {"r²SCAN+rVV10": [5.3, 5.2, 4.8], "rev-vdW-DF2": [3.5, 3.0, 2.6], "optB88-vdW": [2.8, 2.4, 2.2], "spread": [2.5, 2.8, 2.6]}, "other_reactions": [{"equation": "SiMe₂Cl₂ → SiC₂H₆* + Cl* + Cl*", "doubts": ["Some of these results are doubtful; see the notes after them."], "notes_on_the_results": {"doubts": ["Its reaction energy is that of a lower form of the product, to which no way was calculated."]}}, {"equation": "SiMe₂Cl₂ → SiC₂H₆* + Cl* + Cl*, in which further bonds part too", "doubts": ["Some of these results are doubtful; see the notes after them."], "r²SCAN+rVV10": {"top_eV": -0.41}, "notes_on_the_results": {"doubts": ["Bonds other than its own changed too, and the energies include that.", "Its reaction energy is that of a lower form of the product, to which no way was calculated."]}}]}, "SiO₂": {"cell": "1.45 nm², 101 atoms before the gas, 1×1 k-points and 540 eV", "whole_molecule": {"held_by": "1 hydrogen bond between its Cl and the face's H", "shortest_distances_Å": {"its Cl to the face's H": 2.38}, "bader_charge_of_the_bound_molecule_e": 0.03, "binding_energy_eV": {"r²SCAN+rVV10": -0.78, "rev-vdW-DF2": -0.75, "optB88-vdW": -0.99, "HSE06-D3(BJ)": -0.93, "ωB97M-V": -0.82, "spread": "0.24 eV (31%)"}, "vibrations": "calculated", "desorption": {"log10_prefactor_per_second_at_250_C": 16.3, "log10_rate_constant_per_second": {"r²SCAN+rVV10": [8.3, 9.8, 10.9], "rev-vdW-DF2": [8.7, 10.1, 11.1], "optB88-vdW": [5.8, 7.8, 9.2], "HSE06-D3(BJ)": [6.5, 8.4, 9.6], "ωB97M-V": [7.8, 9.4, 10.5], "spread": [2.9, 2.3, 1.9]}}}, "fastest_reaction_by_r²SCAN+rVV10_at_250_C": {"equation": "O–H* + SiMe₂Cl₂ → O–SiMe₂Cl* + HCl", "sort": "exchange of its Cl with the face's O–H", "lengths_at_its_top_Å": {"O–H, parting": 1.0, "Si–Cl, parting": 2.3, "H–Cl, forming": 2.37, "Si–O, forming": 2.0}, "barrier_eV": {"r²SCAN+rVV10": 0.99, "rev-vdW-DF2": 1.04, "optB88-vdW": 1.14, "HSE06-D3(BJ)": 1.15, "ωB97M-V": 1.06, "spread": "0.16 eV (16%)"}, "top_eV": {"r²SCAN+rVV10": 0.21, "rev-vdW-DF2": 0.29, "optB88-vdW": 0.15, "HSE06-D3(BJ)": 0.22, "ωB97M-V": 0.23, "spread": "0.14 eV (67%)"}, "reaction_energy_with_the_by_product_in_the_gas_eV": {"r²SCAN+rVV10": -0.33, "rev-vdW-DF2": -0.32, "optB88-vdW": -0.49, "HSE06-D3(BJ)": -0.42, "ωB97M-V": -0.4, "spread": "0.17 eV (52%)"}, "desorption_barrier_of_the_by_product_eV": {"r²SCAN+rVV10": 0.3, "rev-vdW-DF2": 0.25, "optB88-vdW": 0.31, "HSE06-D3(BJ)": 0.27, "ωB97M-V": 0.26, "spread": "0.06 eV (20%)"}, "vibrations": "calculated", "log10_prefactor_per_second_at_250_C": 11.2}, "log10_rate_of_the_fastest_reaction_per_site_per_second": {"r²SCAN+rVV10": [-3.4, -2.7, -2.3], "rev-vdW-DF2": [-4.3, -3.5, -2.9], "optB88-vdW": [-2.8, -2.1, -1.8], "HSE06-D3(BJ)": [-3.5, -2.8, -2.3], "ωB97M-V": [-3.6, -2.9, -2.4], "spread": [1.5, 1.4, 1.1]}}}, "inhibitor_layers": {"Ru(0001)": {"form": "a layer of SiC₂H₅Cl₂ from SiMe₂Cl₂, held by C–Ru and Cl–Ru bonds (SiMe₂Cl₂ → SiC₂H₅Cl₂* + ½ H₂)", "molecules_in_the_cell": 4, "molecules_per_nm2": 2.5, "height_Å": 5.2, "bonds_to_the_face": {"Si–Ru": {"for_each_molecule": 0.2, "mean_Å": 2.29}, "C–Ru": {"for_each_molecule": 2.8, "mean_Å": 2.24}, "Cl–Ru": {"for_each_molecule": 1.2, "mean_Å": 2.62}}, "share_of_the_face_hidden_from_above": 0.82, "widest_opening_from_above_Å": 1.9, "widest_opening_with_one_missing_Å": 5.7, "energy_of_adding_the_first_eV": {"r²SCAN+rVV10": -0.85, "rev-vdW-DF2": -0.61, "optB88-vdW": -0.61, "spread": "0.24 eV (28%)"}, "loss_by_heat": {"doubts": ["Only the scission of one of each molecule's Si–C bonds was searched. Its other bonds may part far sooner.", "Some of these results are doubtful; see the notes after them."], "vibrations": "estimated", "log10_rate_of_crossing_its_top_per_molecule_per_second": {"r²SCAN+rVV10": [12.9, 13.0, 13.1], "rev-vdW-DF2": [12.9, 13.0, 13.1], "optB88-vdW": [12.9, 13.0, 13.1], "spread": [0.0, 0.0, 0.0]}, "notes_on_the_results": {"doubts": ["No barrier was found on the path to its product.", "Bonds other than its own changed too, and the energies include that.", "In SiC₂H₅Cl₂* → SiCH₃Cl* + CH₂* + Cl* nothing was followed to the gas. Its products lie where the path ended, which may be far above their lowest places. So the molecule may decompose nearly as fast as it crosses that top.", "The layer stops before it's crowded, as one more molecule reacted further. Its open sites may make a loss far easier than in a denser layer.", "Of the layer's molecules, 1 broke further as it was packed. Only the others were tried, and the best held of those where the better-held half has none."]}}, "notes_on_the_results": {"doubts": ["With one more molecule, other bonds changed as DFT relaxed it, so a denser layer of further products may form."]}}, "SiO₂": {"form": "a layer of SiC₂H₆Cl from SiMe₂Cl₂, held by Si–O bonds, in place of some of the face's H (SiMe₂Cl₂ + H* → SiC₂H₆Cl* + HCl)", "molecules_in_the_cell": 4, "molecules_per_nm2": 2.8, "height_Å": 3.1, "bonds_to_the_face": {"Si–O": {"for_each_molecule": 1.0, "mean_Å": 1.64}}, "share_of_the_face_hidden_from_above": 0.78, "widest_opening_from_above_Å": 2.3, "widest_opening_with_one_missing_Å": 5.5, "face's_protons_left_in_the_cell": {"O–H": 2}, "energy_of_adding_the_first_eV": {"r²SCAN+rVV10": -0.58, "rev-vdW-DF2": -0.55, "optB88-vdW": -0.71, "HSE06-D3(BJ)": -0.66, "ωB97M-V": -0.62, "spread": "0.16 eV (28%)"}, "loss_by_heat": {"equation": "C₂H₆ClOSi* + H* → C₂H₇ClOSi", "doubts": ["Some of these results are doubtful; see the notes after them."], "top_eV": {"r²SCAN+rVV10": 1.94, "rev-vdW-DF2": 1.75, "optB88-vdW": 1.81, "HSE06-D3(BJ)": 1.87, "ωB97M-V": 1.95, "spread": "0.20 eV (10%)"}, "reaction_energy_with_the_by_product_in_the_gas_eV": {"r²SCAN+rVV10": 2.51, "rev-vdW-DF2": 2.23, "optB88-vdW": 2.52, "HSE06-D3(BJ)": 2.51, "ωB97M-V": 2.55, "spread": "0.32 eV (13%)"}, "vibrations": "calculated", "log10_rate_per_molecule_per_second": {"r²SCAN+rVV10": [-10.3, -5.6, -2.7], "rev-vdW-DF2": [-7.7, -3.8, -1.2], "optB88-vdW": [-10.3, -4.9, -1.7], "HSE06-D3(BJ)": [-10.2, -5.2, -2.2], "ωB97M-V": [-10.7, -5.8, -2.8], "spread": [3.0, 2.0, 1.6]}, "notes_on_the_results": {"doubts": ["The step C₂H₆ClOSi* + H* → C₂H₇ClOSi uses up a cell's 2 remaining acidic H, so by itself it can take at most 2 of its 4 molecules, and only thins the layer.", "The layer is crowded, in that its weakest molecule gains 0.3 eV less than a lone one in r²SCAN+rVV10. Any one molecule's loss can relieve that, so a fast loss may only thin the layer."]}}, "loss_by_H₂": {"equation": "C₂H₆ClSi* + H₂ → C₂H₇ClSi + H*", "doubts": ["Some of these results are doubtful; see the notes after them."], "top_eV": {"r²SCAN+rVV10": 2.45, "rev-vdW-DF2": 2.42, "optB88-vdW": 2.49, "HSE06-D3(BJ)": 2.46, "ωB97M-V": 2.6, "spread": "0.18 eV (7%)"}, "reaction_energy_with_the_by_product_in_the_gas_eV": {"r²SCAN+rVV10": 1.37, "rev-vdW-DF2": 1.26, "optB88-vdW": 1.5, "HSE06-D3(BJ)": 1.34, "ωB97M-V": 1.42, "spread": "0.24 eV (18%)"}, "vibrations": "calculated", "log10_rate_per_molecule_per_second": {"r²SCAN+rVV10": [-26.7, -21.0, -17.1], "rev-vdW-DF2": [-26.2, -20.6, -16.8], "optB88-vdW": [-27.1, -21.3, -17.3], "HSE06-D3(BJ)": [-26.8, -21.0, -17.1], "ωB97M-V": [-28.4, -22.4, -18.3], "spread": [2.2, 1.8, 1.5]}, "notes_on_the_results": {"doubts": ["The layer is crowded, in that its weakest molecule gains 0.3 eV less than a lone one in r²SCAN+rVV10. Any one molecule's loss can relieve that, so a fast loss may only thin the layer."]}}, "notes_on_the_results": {"doubts": ["By r²SCAN+rVV10 this form wouldn't be taken up in 100 s at 100 Pa and then stay for a second, between 100 and 300 °C, so the layer may not form."]}}}, "precursor_on_a_full_layer": {"SiO₂": {"note": "These take the layer as given, though r²SCAN+rVV10 doesn't show it to stay at 150 or 250 or 350 °C.", "cell": "1.45 nm², with 137 atoms in the slab and its layer, 1×1 k-points and a cutoff of 540 eV", "whole_molecule": {"held_by": "no bond or hydrogen bond, going by distances", "shortest_distances_Å": {"its H to an inhibitor's H": 2.18}, "height_of_its_Ru_above_the_undisturbed_layer's_highest_heavy_atom_Å": 2.0, "bader_charge_of_the_bound_molecule_e": 0.0, "binding_energy_eV": {"r²SCAN+rVV10": -0.62, "rev-vdW-DF2": -0.56, "optB88-vdW": -0.84, "HSE06-D3(BJ)": -0.68, "ωB97M-V": -0.73, "spread": "0.28 eV (45%)"}, "vibrations": "estimated", "desorption": {"log10_rate_constant_per_second": {"r²SCAN+rVV10": [12.2, "at once", "at once"], "rev-vdW-DF2": [12.9, "at once", "at once"], "optB88-vdW": [9.5, 11.2, 12.3], "HSE06-D3(BJ)": [11.4, 12.8, "at once"], "ωB97M-V": [10.8, 12.3, "at once"], "spread": [3.4, null, null]}}}, "fastest_reaction_by_r²SCAN+rVV10_at_250_C": {"equation": "O–H* + Ru(EtCp)₂ → O–Ru(EtCp)* + EtCpH", "sort": "exchange of its EtCp with the face's O–H", "lengths_at_its_top_Å": {"O–H, parting": 1.75, "H–C, forming": 1.14, "Ru–O, forming": 2.81}, "barrier_eV": {"r²SCAN+rVV10": 2.26, "rev-vdW-DF2": 2.25, "optB88-vdW": 2.1, "HSE06-D3(BJ)": 2.55, "ωB97M-V": 2.43, "spread": "0.45 eV (20%)"}, "reaction_energy_with_the_by_product_in_the_gas_eV": {"r²SCAN+rVV10": 2.16, "rev-vdW-DF2": 2.14, "optB88-vdW": 1.83, "HSE06-D3(BJ)": 2.21, "ωB97M-V": 2.08, "spread": "0.38 eV (18%)"}, "desorption_barrier_of_the_by_product_eV": {"r²SCAN+rVV10": 0.86, "rev-vdW-DF2": 0.74, "optB88-vdW": 0.94, "HSE06-D3(BJ)": 0.75, "ωB97M-V": 0.77, "spread": "0.20 eV (23%)"}, "vibrations": "estimated", "log10_prefactor_per_second_at_250_C": 12.8}, "log10_rate_of_the_fastest_reaction_per_site_per_second": {"r²SCAN+rVV10": [-21.9, -18.0, -15.3], "rev-vdW-DF2": [-22.4, -18.4, -15.7], "optB88-vdW": [-17.6, -14.3, -12.2], "HSE06-D3(BJ)": [-24.5, -20.1, -17.1], "ωB97M-V": [-22.5, -18.5, -15.7], "spread": [6.9, 5.8, 4.9]}}}, "precursor_on_a_layer_with_one_molecule_missing": {"SiO₂": {"note": "These take the layer as given, though r²SCAN+rVV10 doesn't show it to stay at 150 or 250 or 350 °C.", "cell": "1.45 nm², with 128 atoms in the slab and its layer, 1×1 k-points and a cutoff of 540 eV", "whole_molecule": {"held_by": "no bond or hydrogen bond, going by distances", "shortest_distances_Å": {"its H to an inhibitor's Cl": 2.83}, "height_of_its_Ru_above_the_undisturbed_layer's_highest_heavy_atom_Å": 1.8, "bader_charge_of_the_bound_molecule_e": 0.0, "binding_energy_eV": {"r²SCAN+rVV10": -0.84, "rev-vdW-DF2": -0.75, "optB88-vdW": -1.15, "HSE06-D3(BJ)": -0.94, "ωB97M-V": -0.99, "spread": "0.40 eV (48%)"}, "vibrations": "estimated", "desorption": {"log10_prefactor_per_second_at_250_C": 18.2, "log10_rate_constant_per_second": {"r²SCAN+rVV10": [9.5, 11.2, 12.3], "rev-vdW-DF2": [10.6, 12.1, 13.1], "optB88-vdW": [5.8, 8.2, 9.8], "HSE06-D3(BJ)": [8.4, 10.3, 11.6], "ωB97M-V": [7.8, 9.8, 11.2], "spread": [4.8, 3.9, 3.3]}}}, "fastest_reaction_by_r²SCAN+rVV10_at_250_C": {"equation": "O–H* + Ru(EtCp)₂ → O–Ru(EtCp)* + EtCpH", "sort": "exchange of its EtCp with the face's O–H", "lengths_at_its_top_Å": {"O–H, parting": 1.67, "H–C, forming": 1.15, "Ru–O, forming": 2.79}, "barrier_eV": {"r²SCAN+rVV10": 2.47, "rev-vdW-DF2": 2.41, "optB88-vdW": 2.38, "HSE06-D3(BJ)": 2.75, "ωB97M-V": 2.75, "spread": "0.37 eV (15%)"}, "reaction_energy_with_the_by_product_in_the_gas_eV": {"r²SCAN+rVV10": 1.87, "rev-vdW-DF2": 1.86, "optB88-vdW": 1.54, "HSE06-D3(BJ)": 1.85, "ωB97M-V": 1.89, "spread": "0.35 eV (19%)"}, "desorption_barrier_of_the_by_product_eV": {"r²SCAN+rVV10": 0.89, "rev-vdW-DF2": 0.74, "optB88-vdW": 0.91, "HSE06-D3(BJ)": 0.62, "ωB97M-V": 0.83, "spread": "0.29 eV (33%)"}, "vibrations": "estimated", "log10_prefactor_per_second_at_250_C": 12.7}, "log10_rate_of_the_fastest_reaction_per_site_per_second": {"r²SCAN+rVV10": [-21.7, -17.9, -15.3], "rev-vdW-DF2": [-22.2, -18.3, -15.6], "optB88-vdW": [-17.0, -14.1, -12.1], "HSE06-D3(BJ)": [-24.0, -19.7, -16.8], "ωB97M-V": [-23.4, -19.3, -16.4], "spread": [7.0, 5.6, 4.7]}}}, "comparison": {"about": "These are calculated steps on ideal slabs, and no forecast of whether or where a film grows, even where the methods agree. A rule that we built on such steps called 22 of 50 published cases of selective deposition rightly (44%), where always saying “no selectivity” gets 25. What follows comes from the same states as the rates above. The precursor's uptake is how often an empty site gains it for at least a second. Where the bound molecule stays that long, every collision is assumed to count, less any that a calculated saddle before that state turns back. Otherwise it's the collisions times the chance of its likeliest reaction that leaves its central atom there. It has a range where a product can fall back or carry that atom off, or where the whole molecule, if it ignored its neighbours, would fill most sites but leaves within a second, as the further step that uses that state up takes a second or no time. Where r²SCAN+rVV10 has a by-product leave within that second, its calculated exit is the further step, and gives no range. By our own criterion the inhibitor stays where a lone molecule takes the layer's form within 100 s at 100 Pa, and then can't return to the gas within a second. A form that loses an H to a metal, or an acidic one to a bare metallic nitride's N or a metal's adsorbed O (whose hop to the metal is assumed), stays instead unless it's over 0.2 eV uphill in free energy, with that H adsorbed or gone as H₂ at 0.1 Pa, and always where we lack the H's energy. The layer is then taken to be complete, unless heat removes one of its molecules, or takes one over the top of a scission on a metal (other than a β hydrogen's), within a second, which may only thin it, and the precursor then has no rate. Nor has it where a form that wouldn't last crosses such a top, or loses one of two fragments other than H, sooner than it returns to the gas. Otherwise, where no form stays the surface is taken to be clean, though a few molecules may still break there, and where only another form does, whose layer wasn't calculated, the precursor has no rate. A layer is full by our own cut-off on what a further molecule gains, and a missing molecule's site is as it was before the inhibitor came. Further bonds, cross-links and reactions of a molecule's leftover ligands are left out, and only a few sorts of loss were searched. A form that has given off a by-product is assumed not to return, though on a hydroxylated oxide it might, by taking a neighbouring OH's proton.", "the_inhibitor's_fate": {"Ru(0001)": {"note": "These leave out a possible way of decomposing, which wasn't searched.", "r²SCAN+rVV10": ["thins or decomposes", "thins or decomposes", "thins or decomposes"], "rev-vdW-DF2": ["thins or decomposes", "thins or decomposes", "thins or decomposes"], "optB88-vdW": ["thins or decomposes", "thins or decomposes", "thins or decomposes"]}, "SiO₂": {"r²SCAN+rVV10": ["reacts too slowly to stay", "reacts too slowly to stay", "reacts too slowly to stay"], "rev-vdW-DF2": ["reacts too slowly to stay", "reacts too slowly to stay", "reacts too slowly to stay"], "optB88-vdW": ["reacts too slowly to stay", "reacts too slowly to stay", "stays"], "HSE06-D3(BJ)": ["reacts too slowly to stay", "reacts too slowly to stay", "reacts too slowly to stay"], "ωB97M-V": ["reacts too slowly to stay", "reacts too slowly to stay", "reacts too slowly to stay"]}}, "at_250_C": {"the inhibitor": "By r²SCAN+rVV10, on Ru(0001) the inhibitor thins or decomposes, and on SiO₂ it reacts too slowly to stay. On Ru(0001) the layer's form lasts only if the H that it loses is carried off. On Ru(0001) heat breaks up a better-held molecule of the layer in very roughly 10^-13 s (SiC₂H₅Cl₂* → SiCH₃Cl* + CH₂* + Cl*, -1.3 eV), though its fragments may rejoin. What that leaves can differ from the calculated gap. On Ru(0001) 1 of the layer's 4 molecules broke further as it was packed. On SiO₂ the inhibitor would react in about 10^2.7 s, so a longer dose or a slightly lower barrier would leave some of it."}}, "run_times": {"about": "Measured hours of all the calculations that this pair draws on, most of which other records share. A card is a GPU.", "programs": ["dft", "dft", "PET-MAD-S 1.6.0", "dft-python", "simple-dftd3 1.7"], "r²SCAN+rVV10": {"core_hours": 1669.42, "card_hours": 0.26}, "rev-vdW-DF2": {"core_hours": 144.61}, "optB88-vdW": {"core_hours": 183.89}, "HSE06-D3(BJ)": {"core_hours": 65.16, "card_hours": 0.01}, "ωB97M-V": {"core_hours": 232.96, "card_hours": 0.02}, "searches, and other runs": {"core_hours": 490.98, "card_hours": 0.18}}}